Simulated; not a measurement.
{"formula": "YNbO4", "space_group": "C2/c", "property": "point defect", "of": {"defect": "Nb vacancy"}, "method": {"name": "r²SCAN supercell at one k-point, searched from several starting structures in PBEsol, relaxed in VASP, given its energies by single points in our DFT code, corrected for its size, and set against HSE06's band edges", "program": "VASP 6.6.1 for the supercells' structures, with our DFT code for their energies, our DFT code for the band edges and the permittivity, our DFT code for the search for higher spins, and pydefect 0.10.1 for the correction", "known_error": "This sort of defect wasn't checked systematically, but donors' levels deeper than 0.1 eV were 0.4 eV from measured ones on average, and anion vacancies' 0.6 eV; formation energies were 0.5 eV off for Schottky and Frenkel pairs, nearly all in halides, and a like calculation of neutral oxygen vacancies was 0.8 eV off. All those tests but the oxygen vacancies' had VASP's energies for the supercells, and not our DFT code's. For those energies the cells weren't relaxed again in our DFT code, which would usually change the energies only slightly."}, "notes": ["Charges from +3 to −5 were calculated, in a supercell of 60 atoms whose images lie 9.8 Å apart. There, at one mean-value k-point, away from Γ, VASP relaxed 72 defect structures with PBEsol, and then, with r²SCAN, the best at each charge that the defect held. A relaxation stops, often at its first step in the second functional, once it is predicted to gain under 4 meV more in the first or 8 meV in the second, and that gain is counted. One that runs out of steps may have up to 50 meV left. The size correction (after Kumagai and Oba) uses a static permittivity of 13 to 30 by axis.", "The remaining notes are on the crystal's structure and ground state.", "In a wide-gap oxide of Ti, V, Nb, Ta, Mo or W, the gap in r²SCAN is typically 0 to 15% below the measured edge of absorption, by our tests."], "caution": "Some of these results are doubtful; see the notes after them.", "values": {"host_band_gap_eV": 5.24, "stable_charges": null, "transition_levels": [{"charges": "+3/+2", "above_valence_band_eV": 0.64, "below_conduction_band_eV": 4.6}, {"charges": "+2/0", "above_valence_band_eV": 1.35, "below_conduction_band_eV": 3.89}, {"charges": "0/-1", "above_valence_band_eV": 2.23, "below_conduction_band_eV": 3.01}, {"charges": "-1/-2", "above_valence_band_eV": 2.35, "below_conduction_band_eV": 2.89}, {"charges": "-2/-3", "above_valence_band_eV": null, "below_conduction_band_eV": null}, {"charges": "-3/-5", "above_valence_band_eV": null, "below_conduction_band_eV": null}], "formation_energy_with_fermi_level_at_valence_band_top_eV": {"+3": 2.18, "+2": 2.82, "+1": 4.28, "0": 5.53, "-1": 7.76, "-2": 10.11, "-3": null, "-5": null}, "formation_energy_with_fermi_level_in_mid_gap_eV": null, "growth_for_these_energies": {"favours_the_defect": "most", "chemical_potentials_from_elements_at_0_K_eV": {"Nb": -8.34}, "in_equilibrium_with": ["O₂ gas at 1000 K and 1 bar", "solid Y₁₁Nb₃O₂₄ (structure by analogy)"]}, "opposite_growth": {"chemical_potentials_from_elements_at_0_K_eV": {"Nb": -0.21}, "in_equilibrium_with": ["solid Y₁₁Nb₃O₂₄ (structure by analogy)", "solid YNb₃O₆ from our own calculations"], "adds_to_formation_energy_eV": 8.12}, "unpaired_electrons": {"+3": 2, "+2": 1, "0": 1, "-1": 0, "-2": 1, "-3": 0, "-5": 0}}, "structure": {"cell": {"a": 7.084, "b": 10.984, "c": 5.093, "beta": 131.81}, "sites": [["Y", "4e", 0, 0.1284, 0.25], ["Nb", "4e", 0, 0.6081, 0.25], ["O", "8f", 0.1604, 0.2896, 0.6617], ["O", "8f", 0.2469, 0.4676, 0.2016]], "relaxed_in": "r²SCAN", "starting_structure": "a measured one from the Crystallography Open Database"}, "ground_state": {"method": "r²SCAN", "program": "our DFT code", "energy_above_hull_meV_per_atom": 0, "magnetic_order": "none"}, "notes_on_the_results": {"notes": ["Aligned by the mean electrostatic potential, HSE06's valence-band top lies 0.71 eV below r²SCAN's, and its conduction-band bottom 0.43 eV above r²SCAN's, whose gap is 4.10 eV with the supercell's settings. Unless it is said below, a deep level stays put while those edges move, so its depth changes by that edge's shift.", "The formation energies and levels are from single points in our DFT code with r²SCAN, at the same k-point, on the structures that VASP relaxed: the perfect cell's and the defect's at charges of +3, +2, +1, 0, −1, −2, −3, −4 and −5, and also as the trapped hole distorts it. The elements' energies are our DFT code's too, as the chemical potentials are. The structures, the spins, the orbitals that decide which states count and the relaxation that follows a capture are VASP's. So are r²SCAN's own gap and band edges above.", "The level (+2/0) takes more than one electron at once (negative U), and there the charge +1 lies 0.10 eV higher.", "At a charge of −5, its 4 nearest O (at first 1.85 to 1.92 Å away) move about 0.35 Å outwards. At a charge of −2, with one unpaired electron and 91% of the atoms' spin on two O, one O atom nearby moves 1.2 Å, and then has 1 O at 1.34 Å, while 2 other O atoms move 0.6 Å. At a charge of −1, one O atom nearby moves 2.1 Å, into the empty site, and then has 2 O at 1.46 Å. At a charge of 0, with one unpaired electron and 88% of the atoms' spin on three O, one O atom nearby moves 2.0 Å, into the empty site, and then has 2 O at 1.36 Å. At a charge of +2, with one unpaired electron and 93% of the atoms' spin on three O, one O atom nearby moves 1.9 Å, into the empty site, and then has 2 O at 1.33 to 1.39 Å, and 5 atoms have between them formed 3 O–O bonds of 1.33 to 1.51 Å.", "Where a closed shell's last filled and first empty orbitals lay close in energy and were at least partly localised, our DFT code relaxed it in r²SCAN both without spin and as a triplet. For the charge of +3, where they lay 0.36 eV apart, the triplet was then relaxed in VASP too, and there it lies 0.18 eV lower than the closed shell, and so takes its place. No state with opposed spins and no net moment was sought.", "The following capture's numbers are only for information, and aren't settled, since the energy of one of its two charges isn't. At a charge of −3 the defect can capture a hole from the valence-band top, which frees 2.81 eV. The atoms then move, by 2.7 amu^½ Å in mass-weighted distance, and give 1.28 eV to phonons, so the emission peaks at 1.54 eV. Of that relaxation, 0.33 eV is the correction for the cell's size, mostly for the ions' polarisation beyond it. The motion and its forces are only those within the cell. By the forces that set off that motion, the phonons' mean energy is 66 meV, and so the Huang–Rhys factor is 19. That makes the band 0.68 eV wide at half its height in the cold, and 0.74 eV at 300 K. The two states' parabolas cross 0.46 eV up, which is the classical barrier to capture without light. Any error in HSE06's gap passes into these energies. This capture is at the level (−2/−3), 2.81 eV above the valence-band top and 2.43 eV below the conduction-band bottom. That isn't among the levels above, since the state at a charge of −3 misses being stable by 0.21 eV where it comes nearest. In that state, one O atom nearby moves 1.2 Å, and then has 1 O at 1.48 Å, while 2 other O atoms move 0.6 to 0.7 Å.", "At a charge of −3 or above, the vacancy's holes can bond the anions around it in many ways. So further starting structures brought those anions together, or moved one towards the empty site. The most promising new structures, if any, were also relaxed in r²SCAN, and count where it finds them clearly lower. A still lower one isn't ruled out. At a charge of −5 the correction for the cell's size is 2.9 eV. It takes the charge as a point, and hasn't been tested here at so high a charge, so what rests on that state is less sure than usual.", "The closed shell at a charge of −3 came out unstable beside a stable open one, from whose structure it wasn't started. So a lower form or spin of it may have been missed, and its energy and levels aren't settled. That charge may be the lowest in mid-gap, so the energy there isn't settled. With the Fermi level at the conduction-band bottom, Y on Nb's site and a distant vacancy of Y together cost 0.9 eV less by VASP, so there this vacancy may turn into such a pair.", "These numbers aren't settled, and are only for information. The charges that came out stable are +3, +2, 0, −1, −2 and −5. With the Fermi level at the valence-band top, the formation energy came out at 12.92 eV at a charge of −3.", "O₂ is taken as no richer than at 1000 K and 1 bar, and all else is at 0 K. With the Fermi level near enough to the conduction-band bottom its energy is below zero, so it would form until it had pushed the Fermi level back.", "The size correction reaches 2.9 eV, so the energy at a charge of −5 is less sure. The level (+3/+2) lies inside r²SCAN's own valence band, and would leave the gap if it moved with that edge to HSE06's. The charge −1 is stable by only 0.06 eV, which is within this method's error, so it may not be stable at all. Its structure at a charge of +3 isn't described here, and may differ by bonds that are broken or made. Only the nearest neighbours are listed, so longer bonds may be left out. In such a compound of Nb, HSE06's gap may be too wide as well as too narrow, and the levels' depths err with it. The edges' error also passes into the formation energies of charged states, and of those with a shallow or localised carrier.", "At one or more charges, the potentials at the distant atoms, on which the correction for the supercell's size is aligned, disagree among themselves. So that correction is unusually uncertain there, and the values that it's likeliest to spoil aren't given."]}, "run_times": {"this_property": ["Our DFT code, r²SCAN single point, 12 runs: from 4 s (12 atoms, 75 k-points) to 39 s (59 atoms, 1 k-point, spin-polarised, charged cell) on 4 vCPUs (Intel Xeon), summing to 5.0 min.", "Our DFT code, HSE06 single point with band energies (12 atoms, 45 k-points, bands at 6 k-points): 52 s on 16 vCPUs (AMD EPYC).", "Our DFT code, r²SCAN single point with band energies, 2 runs (12 atoms, 128 k-points): 11 s (bands at 4 k-points) and 13 s (bands at 15 k-points) on 4 vCPUs.", "Our DFT code, r²SCAN DFPT Γ-point phonons, permittivity and Born charges with their ground state (12 atoms, 75 k-points, further k-points of its own for the field's response): 19 s on 16 vCPUs (AMD EPYC).", "pydefect, finite-size charge corrections, 90 runs: 2 to 4 s each on 4 vCPUs, summing to 3.9 min.", "Our DFT code, r²SCAN relaxation of a supercell's atoms, to compare its spins, 2 runs (59 atoms, 1 k-point): 3.2 min (5 steps) and 10 min (spin-polarised, 9 steps) on 4 vCPUs (Intel Xeon).", "Its runs, timed or not, include those on the perfect crystal, and any on an element, but not those behind its hull of competing phases."]}}